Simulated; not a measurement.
{"title": "Cl₂ breaking the Si–Si dimer bond of (*O)₂(*SiCl)SiCl, on Si(100)-(2×1), with one Cl on each dimer atom", "sort": "cleavage of a dimer bond", "process": "chemical etching, by neutral molecules or atoms in a vacuum, with no ions, light or solvent", "equation": "(*O)₂(*SiCl)SiCl + Cl₂(g) → (*O)₂SiCl₂ + *SiCl₂", "notation": "A star marks an atom that is bound to the rest of the solid, a dot a dangling bond, and (g) one molecule or atom in the gas.", "surface": "Si(100)-(2×1), with one Cl on each dimer atom. An O atom was put into each of two of the reacting atom's bonds to the solid.", "molecules": ["Cl₂, chlorine"], "series": [{"series": "A molecule breaks one of a surface atom's bonds (the proton's relay: none; the surface: Si(100)-(2×1), with one Cl on each dimer atom; the site: 1; the bond: to *SiCl (a dimer bond); the atom's end groups: Cl; the atom's bonds to the solid: 3; the O atoms in its back bonds: 2)", "what_changes": "the etchant", "here": "Cl₂"}, {"series": "A molecule breaks one of a surface atom's bonds (the etchant: Cl₂; the proton's relay: none; the surface: Si(100)-(2×1), with one Cl on each dimer atom; the site: 1; the atom's end groups: Cl; the atom's bonds to the solid: 3; the O atoms in its back bonds: 2; the kind of bond: one to the solid)", "what_changes": "the bond", "here": "to *SiCl (a dimer bond)"}, {"series": "A molecule breaks one of a surface atom's bonds (the etchant: Cl₂; the proton's relay: none; the surface: Si(100)-(2×1), with one Cl on each dimer atom; the site: 1; the bond: to *SiCl (a dimer bond); the atom's end groups: Cl; the atom's bonds to the solid: 3)", "what_changes": "the O atoms in its back bonds", "here": "2"}, {"series": "A molecule breaks one of a surface atom's bonds (the etchant: X₂; the proton's relay: none; the surface: Si(100)-(2×1), with one X on each dimer atom; the site: 1; the bond: to *SiX (a dimer bond); the atom's end groups: X; the atom's bonds to the solid: 3; the O atoms in its back bonds: 2)", "what_changes": "the halogen X", "here": "Cl"}], "method": {"slab": "The slab was cut from the bulk crystal, with 7 atomic layers and an H-capped back. The lowest 2 layers and their H are held. For this record DFT relaxed all but the 32 held atoms of the slab's 82 (Si₅₆H₁₆O₂Cl₈), in a periodic cell of 10.87 by 10.87 Å at 90° (1.18 nm²) that is 27.5 Å high. The cell's sides and the held atoms' places were set beforehand, with our DFT code, another plane-wave PAW code.", "dft": "Plane-wave PAW DFT in VASP 6.6.1, with a cutoff of 500 eV, a 2×2 mesh of k-points shifted from Γ by 0.5 and 0.5 of a step, Gaussian smearing of 0.01 eV and a dipole correction. Each gas is one molecule in a box, at the same cutoff. The PAW datasets are VASP's Cl_h, H_GW, O_GW_new and Si, whose projectors are applied in real space on slabs. Structures were converged on r²SCAN+rVV10's own forces, to 0.03 eV/Å unless a doubt says otherwise, by our optimiser, in which a learned potential only chooses the next point. Each energy is then a single point from a fresh start, with its total moment held at a whole number. Where a closed shell on a slab had orbitals that polarise easily, or a narrow gap, a start with opposed moments was tried too, and a triplet if that won, if the gap was narrow or, in r²SCAN+rVV10, if one atom had filled and empty levels close together. A molecule with a small gap was tried at other total moments. Other methods began from r²SCAN+rVV10's moments, and on a slab kept an open shell's total. The lowest state is given, and that search can miss a lower one. The values in HSE06-D3(BJ), rev-vdW-DF2 and RPBE are such single points on r²SCAN+rVV10's structures, and not those methods' own minima or saddles. RPBE has no dispersion term, so can put a state that dispersion binds, as it does a large adsorbed molecule, far too high. Short launches in RPBE start each run, seed its spins, and print the charges of r²SCAN+rVV10's orbitals, which they then hold still. Their energies and forces, of which VASP can warn, aren't used. HSE06's exact exchange is on VASP's coarser grid (PRECFOCK = Fast), which by an estimate puts about 1% of such cases off by 0.02 to 0.05 eV, or over 10% of a small value.", "search": "Paths were searched with the potential PET-MAD (PET-MAD-S 1.6, learned from r²SCAN without spin), with D3(BJ) added. From 1 choice of reacting atoms it relaxed 112 poses with the bonds half made, tried to climb from 19 of them to saddles, and drove the bonds from 10 other starts, and found 6 paths, repeats included. 2 of the lowest paths were then tried in DFT. The record gives one that runs downhill from the gas if there is one, and otherwise the lowest, preferring those without side reactions. Each saddle has a negative curvature in DFT, and was followed down on both sides. A lower path, or another reaction altogether, may exist. Any barrier between the gas and the path's start wasn't searched for in DFT. Beside those counts, a second search from 38 new starts, with another learned potential, offered DFT no further path. Paths that begin after some other reaction were refused. The lowest product was also sought by a second search, from new starts.", "clusters": "A value “on a cluster” is the slab's in HSE06-D3(BJ), plus the named method's less HSE06-D3(BJ)'s on H8Cl4O2Si4, which is cut from each structure around the reacting atoms, with H on its 8 cut bonds. A gas is its own cluster. Those runs are PySCF's, all-electron and scalar-relativistic (X2C), with density fitting and no counterpoise correction. The functionals are in x2c-TZVPPall with added diffuse functions, and the VV10 and rVV10 terms are evaluated on densities that were converged without them. CCSD(T) is on restricted Hartree–Fock orbitals in x2c-TZVPPall, with a frozen core, and without the empty natural orbitals that MP2 and HSE06 hardly fill. MP2 adds those orbitals and the step to x2c-QZVPPall with diffuse functions, without extrapolating. Whatever the cluster leaves out, such as most of a molecule's binding by dispersion, stays the hybrid's. As a test of the cut, the change from r²SCAN+rVV10 to HSE06-D3(BJ) in the barrier differs by 0.00 eV between cluster and slab, or 1% of that value. In six steps of deposition, ωB97M-V's values on a cluster lay a mean 0.07 eV (6%) from its values on the whole slab in our DFT code, mostly binding more, and 0.19 eV (25%) for one adsorption.", "zero_point_terms": "They are harmonic, from the vibrations of 10 atoms at and around the reacting bonds, with all the others held. DFT's are from central differences of 0.03 Å, which soften the turning of an X–H, so that a free H₂'s or HF's reads up to about 200i cm⁻¹. "}, "known_errors": ["Where 17 saddles from the same search were set against experiments, mostly for small molecules on silicon and metals, r²SCAN+rVV10's energy from the gas was off by 0.38 eV on average (70% of their mean size), and too low in 16. Against seven measured activation energies of eliminations from silanes, halodisilanes and germanes in the gas, r²SCAN+rVV10 with zero-point terms was off by 0.18 eV on average (8%), and missed our mark on the changes between like reactions (0.28 eV off, or about 100% of their mean size). On those molecules ωB97M-V (7%) and CCSD(T) (5%) met our marks. The highest step of one atom's removal didn't predict the measured activation energies of eight whole etches of Si and SiO₂, and missed our mark. Three of those, all by halogens or their atoms, had a stage for which no path to a stable product was found, and the other five were off by 0.8 eV on average (about 80%). These checks, and any counts of repeated searches, are from calculations in our DFT code, another code. The quickest 26 of 28 steps that were searched afresh in both codes had the same sort of outcome, though in one a search found only a part of the path. Their r²SCAN+rVV10 barriers and other energies differed by a mean 0.018 eV (under 2%), and by at most 0.05 eV but for two reaction energies (0.13 and 0.28 eV), whose searches probably found different products. The other 2 weren't compared.", "In a random 44 steps with a whole barrier, a harder search from another seed moved that by a mean 0.04 eV (3%), and lowered no highest saddle by over 0.05 eV, but in two it found only a barrier 0.3 or 0.5 eV (5 or 48%) higher. Of eight with a partial or stray path, it lowered one by 1.05 eV (75% of those barriers' mean). Of 11 with no barrier, it gave a saddle in one. ", "Energies are electronic ones, extrapolated to no smearing, with no zero-point, thermal or entropy terms and no spin–orbit coupling. They hold for this slab and coverage, and the slab's size wasn't varied for this case."], "doubts": ["In this step both of the molecule's halves form new bonds. A step in which one atom is taken and the rest escapes as a radical wasn't searched, and may be easier."], "reacting_bonds": {"mechanism_searched": "The reacting Si atom gains Cl, and the Si atom from which it parts gains Cl.", "site_and_mechanism": "directly", "bonds_to_form": ["Si49–Cl83", "Si52–Cl84"], "bonds_to_break": ["Cl83–Cl84", "Si49–Si52"]}, "outcome": "One saddle was found on the path.", "values": [{"quantity": "barrier", "definition": "The energy of the saddle less that of the path's start.", "eV": {"r²SCAN+rVV10": 0.75, "CCSD(T) on a cluster": 1.21, "HSE06-D3(BJ)": 0.97, "rev-vdW-DF2": 0.61, "RPBE": 1.3, "ωB97M-V on a cluster": 1.21}, "agreement": "The slab's 3 methods with dispersion span 0.36 eV, or 48% of r²SCAN+rVV10's value.", "zero_point_term_to_add_eV": {"r²SCAN+rVV10": 0.0}}, {"quantity": "saddle's energy from the gas", "definition": "The energy of the saddle less that of the reactants apart. It's negative where the saddle lies below the gas's level.", "eV": {"r²SCAN+rVV10": 0.59, "CCSD(T) on a cluster": 1.05, "HSE06-D3(BJ)": 0.78, "rev-vdW-DF2": 0.46, "RPBE": 1.39, "ωB97M-V on a cluster": 1.04}, "agreement": "The slab's 3 methods with dispersion agree on the sign, and span 0.32 eV, or 54% of r²SCAN+rVV10's value. RPBE, without dispersion, has the same sign as r²SCAN+rVV10.", "zero_point_term_to_add_eV": {"r²SCAN+rVV10": 0.0}}, {"quantity": "reverse barrier", "definition": "The energy of the saddle less that of the path's end.", "eV": {"r²SCAN+rVV10": 3.49, "CCSD(T) on a cluster": 3.97, "HSE06-D3(BJ)": 3.56, "rev-vdW-DF2": 3.16, "RPBE": 2.64, "ωB97M-V on a cluster": 4.04}, "agreement": "The slab's 3 methods with dispersion span 0.40 eV, or 11% of r²SCAN+rVV10's value.", "zero_point_term_to_add_eV": {"r²SCAN+rVV10": -0.06}}, {"quantity": "largest rise", "definition": "Each method's own largest rise from one state to a later one, between the reactants and the products, among the states that it calculated. In r²SCAN+rVV10 it's from the path's start to the saddle.", "eV": {"r²SCAN+rVV10": 0.75, "CCSD(T) on a cluster": 1.21, "HSE06-D3(BJ)": 0.97, "rev-vdW-DF2": 0.61, "RPBE": 1.39, "ωB97M-V on a cluster": 1.21}, "agreement": "The slab's 3 methods with dispersion span 0.36 eV, or 48% of r²SCAN+rVV10's value.", "zero_point_term_to_add_eV": {"r²SCAN+rVV10": 0.0}}, {"quantity": "adsorption energy", "definition": "The energy of the path's start less that of the reactants apart. It's negative where the gas binds, before it reacts. Only places near the reacting sites were searched.", "eV": {"r²SCAN+rVV10": -0.16, "CCSD(T) on a cluster": -0.16, "HSE06-D3(BJ)": -0.18, "rev-vdW-DF2": -0.15, "RPBE": 0.09, "ωB97M-V on a cluster": -0.17}, "agreement": "The slab's 3 methods with dispersion agree on the sign, and span 0.03 eV, or 19% of r²SCAN+rVV10's value. RPBE, without dispersion, has the opposite sign to r²SCAN+rVV10.", "zero_point_term_to_add_eV": {"r²SCAN+rVV10": 0.01}}, {"quantity": "reaction energy", "definition": "The energy of the path's end less that of the reactants apart. It's negative where the step releases energy. The product is the minimum in which this path ends, and may not be the lowest.", "eV": {"r²SCAN+rVV10": -2.9, "CCSD(T) on a cluster": -2.92, "HSE06-D3(BJ)": -2.78, "rev-vdW-DF2": -2.69, "RPBE": -1.25, "ωB97M-V on a cluster": -3.0}, "agreement": "The slab's 3 methods with dispersion agree on the sign, and span 0.21 eV, or 7% of r²SCAN+rVV10's value. RPBE, without dispersion, has the same sign as r²SCAN+rVV10.", "zero_point_term_to_add_eV": {"r²SCAN+rVV10": 0.06}}], "rate_constants": {"about": "log₁₀ of rates in s⁻¹ over one saddle at one site, by harmonic transition-state theory. Each takes its method's energies, and r²SCAN+rVV10's quantum vibrations of the atoms that the zero-point terms cover, with those under 50 cm⁻¹ raised to that. The spread is that of the methods with dispersion. It isn't the whole error, since tunnelling, other paths, anharmonic motion and the other atoms' entropy are left out. None is given where a barrier is too low for the theory, or from a molecule that the method binds by under 3kT. They haven't been checked against measurements, and aren't rates of growth or etching.", "tables": [{"of": "From the gas over the saddle. It's for a free site and an ideal gas at 1 Torr, and holds while adsorbed molecules mostly desorb again. None is given where they would mostly fill the site.", "rates": [{"celsius": 25, "log10_per_second": {"r²SCAN+rVV10": -8.3, "CCSD(T) on a cluster": -16.0, "HSE06-D3(BJ)": -11.6, "rev-vdW-DF2": -6.1, "RPBE": -21.7, "ωB97M-V on a cluster": -15.9}, "spread_in_decades": 9.9}, {"celsius": 250, "log10_per_second": {"r²SCAN+rVV10": -3.7, "CCSD(T) on a cluster": -8.1, "HSE06-D3(BJ)": -5.6, "rev-vdW-DF2": -2.5, "RPBE": -11.4, "ωB97M-V on a cluster": -8.1}, "spread_in_decades": 5.6}, {"celsius": 600, "log10_per_second": {"r²SCAN+rVV10": -1.1, "CCSD(T) on a cluster": -3.8, "HSE06-D3(BJ)": -2.2, "rev-vdW-DF2": -0.4, "RPBE": -5.7, "ωB97M-V on a cluster": -3.7}, "spread_in_decades": 3.4}]}, {"of": "From the path's start over the saddle. The molecule can desorb instead, so this doesn't rank gases by how readily they react.", "rates": [{"celsius": 25, "log10_per_second": {"r²SCAN+rVV10": -1.2, "CCSD(T) on a cluster": -9.0, "HSE06-D3(BJ)": -4.8, "rev-vdW-DF2": 1.1, "RPBE": null, "ωB97M-V on a cluster": -9.0}, "spread_in_decades": 10.1}, {"celsius": 250, "log10_per_second": {"r²SCAN+rVV10": 4.2, "CCSD(T) on a cluster": -0.3, "HSE06-D3(BJ)": 2.1, "rev-vdW-DF2": 5.5, "RPBE": null, "ωB97M-V on a cluster": -0.3}, "spread_in_decades": 5.8}]}, {"of": "Backwards from the path's end over the saddle.", "rates": [{"celsius": 25, "log10_per_second": {"r²SCAN+rVV10": -44.8, "CCSD(T) on a cluster": -52.9, "HSE06-D3(BJ)": -46.0, "rev-vdW-DF2": -39.2, "RPBE": -30.4, "ωB97M-V on a cluster": -54.0}, "spread_in_decades": 14.8}, {"celsius": 250, "log10_per_second": {"r²SCAN+rVV10": -19.6, "CCSD(T) on a cluster": -24.2, "HSE06-D3(BJ)": -20.3, "rev-vdW-DF2": -16.4, "RPBE": -11.3, "ωB97M-V on a cluster": -24.8}, "spread_in_decades": 8.4}, {"celsius": 600, "log10_per_second": {"r²SCAN+rVV10": -6.2, "CCSD(T) on a cluster": -8.9, "HSE06-D3(BJ)": -6.6, "rev-vdW-DF2": -4.2, "RPBE": -1.2, "ωB97M-V on a cluster": -9.3}, "spread_in_decades": 5.1}]}]}, "notes": ["A separate search over sites and conformers found no product of this equation alone that lies more than 0.05 eV below this path's."], "states": {"about": "All of these are r²SCAN+rVV10's, unless a key names another method. An atom's number is its place in the cell, and a bonded neighbour is any atom within about 1.3 times the sum of the covalent radii, which at a saddle can be a mere contact. Energies count from the surface before the step, with any arriving gas far away. An imaginary wavenumber is from DFT's curvature along a direction that the optimiser's model gave, so its size is roughly a lower limit. A slab's gap and edges are those of the whole thin slab at its k-points, surface states and underside included, so they aren't the material's own. Those points omit Γ, so they can overstate even the slab's gap, and serve only to compare states. Where a molecule has no bound empty level, its LUMO is a state of its box. The dipole is the whole cell's, and is positive where its positive end is on top. Bader's charges are left out where their basins were doubtful, and on a slab with covalent bonds between like atoms, where their signs can mislead. Hirshfeld's are on another scale, and are usually several times smaller. ", "in_order": [{"state": "the surface before the step", "is": "a minimum", "lengths_Å": {"Si49–Si52": 2.4}, "bonded_neighbours_Å": {"Si49": "O81 1.62, O82 1.62, Cl73 2.02, Si52 2.40", "Si52": "Cl76 2.06, Si44 2.36, Si43 2.36, Si49 2.40"}, "hirshfeld_charges_e": {"Si49": 0.37, "Si52": 0.09}, "gap_eV": {"r²SCAN+rVV10": 1.59, "HSE06-D3(BJ)": 2.07}, "band_edges_from_the_vacuum_eV": {"r²SCAN+rVV10": {"highest_filled": -6.2, "lowest_empty": -4.61}, "HSE06-D3(BJ)": {"highest_filled": -6.54, "lowest_empty": -4.48}}, "dipole_e_Å": -0.68}, {"state": "the arriving gas", "is": "a molecule of Cl₂", "lengths_Å": {"Cl83–Cl84": 1.99}, "bonded_neighbours_Å": {"Cl83": "Cl84 1.99", "Cl84": "Cl83 1.99"}, "hirshfeld_charges_e": {"Cl83": 0.0, "Cl84": 0.0}, "homo_lumo_gap_eV": {"r²SCAN+rVV10": 3.5, "HSE06-D3(BJ)": 4.8}}, {"state": "the path's start", "is": "a minimum", "energy_eV": -0.16, "lengths_Å": {"Si49–Cl83": 5.21, "Si52–Cl84": 5.26, "Cl83–Cl84": 1.99, "Si49–Si52": 2.4}, "bonded_neighbours_Å": {"Si49": "O82 1.62, O81 1.62, Cl73 2.02, Si52 2.40", "Si52": "Cl76 2.06, Si44 2.36, Si43 2.36, Si49 2.40", "Cl83": "Cl84 1.99", "Cl84": "Cl83 1.99"}, "hirshfeld_charges_e": {"Si49": 0.37, "Si52": 0.09, "Cl83": 0.0, "Cl84": 0.0}, "gap_eV": {"r²SCAN+rVV10": 1.59, "HSE06-D3(BJ)": 2.07}, "dipole_e_Å": -0.69}, {"state": "the saddle", "is": "a saddle", "energy_eV": 0.59, "lengths_Å": {"Si49–Cl83": 4.28, "Si52–Cl84": 2.8, "Cl83–Cl84": 2.12, "Si49–Si52": 2.62}, "angles_deg": {"Cl84–Cl83–Si49": 23, "Si52–Si49–Cl83": 86, "Cl83–Cl84–Si52": 162, "Si49–Si52–Cl84": 54}, "bonded_neighbours_Å": {"Si49": "O81 1.62, O82 1.62, Cl73 2.02, Cl84 2.46, Si52 2.62", "Si52": "Cl76 2.07, Si43 2.36, Si44 2.39, Si49 2.62", "Cl83": "Cl84 2.12", "Cl84": "Cl83 2.12, Si49 2.46"}, "hirshfeld_charges_e": {"Si49": 0.36, "Si52": 0.11, "Cl83": -0.07, "Cl84": 0.06}, "gap_eV": {"r²SCAN+rVV10": 1.16, "HSE06-D3(BJ)": 1.72}, "dipole_e_Å": -0.71}, {"state": "the path's end", "is": "a minimum", "energy_eV": -2.9, "lengths_Å": {"Si49–Cl83": 2.02, "Si52–Cl84": 2.04, "Cl83–Cl84": 3.05, "Si49–Si52": 4.38}, "bonded_neighbours_Å": {"Si49": "O81 1.61, O82 1.63, Cl83 2.02, Cl73 2.05", "Si52": "Cl84 2.04, Cl76 2.05, Si43 2.33, Si44 2.35", "Cl83": "Si49 2.02", "Cl84": "Si52 2.04"}, "hirshfeld_charges_e": {"Si49": 0.44, "Si52": 0.18, "Cl83": -0.07, "Cl84": -0.06}, "gap_eV": {"r²SCAN+rVV10": 1.63, "HSE06-D3(BJ)": 2.09}, "dipole_e_Å": -0.59}]}, "structures": {"about": "Positions in Å of the reacting groups and the atoms that hold them, with the vacuum along +z. The minima and saddles are r²SCAN+rVV10's. The slab is periodic in its plane, so two bonded atoms may be printed a cell apart.", "the path's start": "Si43 4.00 1.44 13.74; Si44 6.72 4.16 13.74; Si49 3.42 4.73 15.68; Si52 5.05 3.10 15.04; Cl73 3.35 4.83 17.70; Cl76 5.88 2.27 16.73; O81 1.94 4.43 15.10; O82 3.69 6.20 15.07; Cl83 1.91 1.98 19.84; Cl84 3.88 1.75 19.98", "the saddle": "Si43 3.97 1.40 13.79; Si44 6.66 4.19 13.71; Si49 3.27 4.76 15.76; Si52 5.10 3.01 15.08; Cl73 3.34 6.03 17.33; Cl76 6.44 2.10 16.36; O81 1.76 4.34 15.35; O82 3.57 5.64 14.43; Cl83 2.61 2.30 19.20; Cl84 3.44 2.87 17.33", "the path's end": "Si43 3.99 1.38 13.69; Si44 6.73 4.14 13.68; Si49 2.56 5.93 15.88; Si52 5.39 2.71 14.98; Cl73 2.62 7.97 16.08; Cl76 6.80 1.56 15.93; O81 1.39 5.25 15.02; O82 3.85 5.68 14.92; Cl83 2.40 5.37 17.81; Cl84 4.33 3.35 16.61"}, "run_times": ["relaxations with the learned potential PET-MAD and D3(BJ) (82 atoms): 121 s on 8 vCPUs (AMD EPYC).", "search for the step's paths with the learned potential PET-MAD and D3(BJ) (84 atoms): 3,994 s on 16 vCPUs (AMD EPYC).", "starts for a second search with the learned potential PET-MAD and D3(BJ) (84 atoms): 331 s on 8 vCPUs (AMD EPYC).", "searches for saddles and their ends with a learned potential, and not DFT (84 atoms): 222 s on one shared H100.", "search for the lowest product with the learned potential PET-MAD and D3(BJ) (84 atoms): 293 s on 16 vCPUs (AMD EPYC).", "first guesses at the step's saddles with the learned potential PET-MAD and D3(BJ) (84 atoms): 330 s on 16 vCPUs (AMD EPYC).", "relaxations with a learned potential, and not DFT (84 atoms): 36 s on one shared H100.", "checks of the proposed structures with the learned potential PET-MAD and D3(BJ) (84 atoms): 16 s on 8 vCPUs (AMD EPYC).", "single points of a molecule or a capped cluster in HSE06-D3(BJ), ωB97M-V, r²SCAN+rVV10, in a triple-zeta basis, in PySCF, 2 runs (2 to 16 atoms): 11 to 130 s each on 8 vCPUs (AMD EPYC, Intel Xeon).", "CCSD(T) of a molecule or a capped cluster in a triple-zeta basis, with MP2 in a quadruple-zeta one, in PySCF, 4 runs (16 to 18 atoms): 415 to 2,336 s each on 16 vCPUs (AMD EPYC).", "CCSD(T) of a molecule or a capped cluster in a triple-zeta basis, with MP2 in a quadruple-zeta one, in PySCF (2 atoms): 8 s on 8 vCPUs (Intel Xeon).", "single points of a molecule or a capped cluster in HSE06-D3(BJ), ωB97M-V, r²SCAN+rVV10, in a triple-zeta basis, in PySCF, 3 runs (18 atoms): 125 to 186 s each on 16 vCPUs (AMD EPYC)."]}